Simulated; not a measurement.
{"formula": "MnGaMoO6", "space_group": "P4_2nm", "property": "magnetic ground state among collinear orders", "method": {"name": "r²SCAN+U (U = 1.7 eV on Mn and 2.7 eV on Mo)", "program": "dft", "known_error": "On oxides and halides with a U in our tests, it told rightly whether a magnet has a net moment or is an antiferromagnet in 158 of 184, missed measured ordered moments by 0.3 μB on average, and gave an order to 10 of 11 that really have none. Its competing phases and elements may have used any of our builds. Put on one zero, their energies agreed within 0.13 meV per atom in nine of ten, but about one magnetic run in fifty ended in another state."}, "notes": ["The moments are spins alone, and a site's is that within a sphere whose radius is about 0.4 of its atom's shortest bond. That holds only a third to three quarters of a 4d or 5d ion's spin.", "A label such as O2 counts that element's sites, in the structure's order.", "The gap in r²SCAN+U may be too narrow, but a U on Mo or W can also open a gap in a crystal that is really a metal."], "caution": "Some of these results are doubtful; see the notes after them.", "values": {"magnetic_order": "ferromagnetic", "kind_of_order_is_decided_in_this_method": true, "net_moment_μB_per_formula_unit": 4.0, "magnetisation_T": 0.51, "site_moments_μB": {"Mn": 2.73, "Mo": 0.57, "O2": -0.03}, "list_of_orders": [{"order": "parallel spins", "energy_meV_per_magnetic_atom": 0}, {"order": "spins opposed in none of the Mn–Mo pairs at 2.99 Å, half at 3.52 Å and all of the Mn–Mn pairs at 4.51 Å", "energy_meV_per_magnetic_atom": 1.7}, {"order": "spins opposed in none of the Mn–Mo pairs at 2.99 Å, half at 3.52 Å and 3/4 of the Mn–Mn pairs at 4.51 Å", "energy_meV_per_magnetic_atom": 15.3}, {"order": "spins opposed in all of the Mn–Mo pairs at 2.99 Å, none at 3.52 Å and none of the Mn–Mn pairs at 4.51 Å", "energy_meV_per_magnetic_atom": 33}, {"order": "Mn opposed to Mo (spins opposed in all of the Mn–Mo pairs at 2.99 Å, all at 3.52 Å and none of the Mn–Mn pairs at 4.51 Å)", "energy_meV_per_magnetic_atom": 71}]}, "structure": {"cell": {"a": 4.508, "c": 8.978}, "sites": [["Mn", "2a", 0, 0, 0], ["Ga", "2a", 0, 0, 0.334], ["Mo", "2a", 0, 0, 0.6672], ["O", "4c", 0.1918, 0.1918, 0.8383], ["O", "4c", 0.1959, 0.1959, 0.1632], ["O", "4c", 0.2002, 0.2002, 0.4995]], "relaxed_in": "r²SCAN+U (U = 1.7 eV on Mn and 2.7 eV on Mo)", "starting_structure": "a calculated one from the Alexandria database"}, "ground_state": {"method": "r²SCAN+U", "program": "dft", "energy_above_hull_meV_per_atom": 39}, "notes_on_the_results": {"notes": ["By their coarse meshes of k-points, the list's energies can be several meV off.", "This is the lowest state found from 17 collinear starts. The list's distances and energies, per Mn or Mo atom, are from rougher runs with fewer k-points, on the structure relaxed from parallel spins. With the two compared states relaxed and with the full k-points, the best other state lies 1.6 meV per Mn or Mo atom higher. The best other state turns over less often than the simplest orders do, as with two layers up and two down, or unevenly, as with one spin in four. Against parallel spins, the lowest of the simplest lies at +15.3 meV per Mn or Mo atom with the full k-points. The gap depends on the magnetic order: on the k-points of the final runs in r²SCAN+U, an order with opposed spins at +1.6 meV per Mn or Mo atom has a gap about 0.5 eV wider than the given order's. The list leaves out further states, from +15.3 up.", "The electrons with a U may settle in several states, and this is the lowest that a search found in this cell."]}}